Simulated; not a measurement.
{"formula": "La2Ni5Zn5", "space_group": "Pmmm", "property": "Bader charges", "method": {"name": "r²SCAN, with Bader's analysis of the density", "program": "our DFT code", "known_error": "In our tests on over 100 crystals, our DFT code's and VASP's mean charges of an element differed by 0.01 e in the median, and by about 0.3 e at most, in perchlorates, where our DFT code's match a calculation with all the electrons."}, "notes": ["Sites are numbered by element in the order of the structure's list, and are given only where an element's atoms differ by 0.05 e or more.", "A Bader charge is not an oxidation state: in a salt it's usually smaller, and in an alloy it also counts how the atoms share the space.", "Our own script averages the atoms' charges, and gives any maximum of the density on a bond between two like atoms of a non-metal or metalloid to those atoms.", "Electrons between the atoms, as in an electride, count as an atom's unless the density has a maximum there."], "structure": {"cell": {"a": 3.923, "b": 5.261, "c": 9.109}, "sites": [["La", "1a", 0, 0, 0], ["La", "1g", 0, 0.5, 0.5], ["Ni", "1d", 0.5, 0, 0.5], ["Ni", "4v", 0.5, 0.2469, 0.2515], ["Zn", "1f", 0.5, 0.5, 0], ["Zn", "2q", 0, 0, 0.3336], ["Zn", "2r", 0, 0.5, 0.1755]], "relaxed_in": "r²SCAN", "starting_structure": "a calculated one from the Alexandria database"}, "values": {"mean_charges_e": {"La": 1.45, "Ni": -0.45, "Zn": -0.13}, "charges_of_unlike_sites_e": {"Zn1": -0.21, "Zn2": -0.07, "Zn3": -0.14}, "mean_basin_volumes_Å3": {"La": 21.0, "Ni": 15.2, "Zn": 14.0}}, "ground_state": {"method": "r²SCAN", "program": "our DFT code", "energy_above_hull_meV_per_atom": 51, "magnetic_order": "none"}, "notes_on_the_results": {"notes": ["The remaining notes are on the crystal's structure and ground state.", "Another structure of this formula, one from OQMD in space group Pmmm too but with its atoms arranged differently, lies 20 meV per atom below the crystal."]}, "run_times": {"this_property": ["Our DFT code, r²SCAN single point with Bader charges (12 atoms, 448 k-points): 1.8 min on 4 vCPUs (Intel Xeon)."]}}